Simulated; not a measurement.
{"formula": "LaPt3AuB", "space_group": "P6/mmm", "property": "electric field gradients and quadrupole couplings", "method": {"name": "r²SCAN", "program": "dft", "known_error": "These runs use's own PAW data, which differ from the ground state's."}, "notes": ["The gradients are for atoms at rest. Vzz is the tensor's principal value of largest size. A coupling is the size of eQVzz/h, for the isotope's tabulated quadrupole moment Q (Stone, IAEA, INDC(NDS)-0833, 2021). A site's number counts its element's sites in the structure's order.", "Spin–orbit coupling is left out, which can move the gradients at and beside Pt and Au. In our tests it moved some heavy elements' by next to nothing, and Bi's in Bi₂Se₃ by over half.", "We haven't compared a gradient at Pt with measurement, so the known error doesn't cover it."], "caution": "Some of these results are doubtful; see the notes after them.", "values": {"sites": {"La1": {"Vzz_1e21_V_per_m2": 14.9, "asymmetry": 0.0, "isotope": "139La", "quadrupole_coupling_size_MHz": 74.3, "highest_NQR_line_MHz": 15.9}, "La2": {"Vzz_1e21_V_per_m2": 15.0, "asymmetry": 0.0, "isotope": "139La", "quadrupole_coupling_size_MHz": 74.9, "highest_NQR_line_MHz": 16.0}, "Pt": {"Vzz_1e21_V_per_m2": -14.6, "asymmetry": 0.98}, "Au": {"Vzz_1e21_V_per_m2": -25.5, "asymmetry": 0.0, "Vzz_axis": "along c", "isotope": "197Au", "quadrupole_coupling_size_MHz": 338, "highest_NQR_line_MHz": 169}, "B": {"Vzz_1e21_V_per_m2": -0.18, "asymmetry": 0.0, "isotope": "11B", "quadrupole_coupling_size_MHz": 0.173, "highest_NQR_line_MHz": 0.087}}}, "structure": {"cell": {"a": 5.567, "c": 7.672}, "sites": [["La", "1a", 0, 0, 0], ["La", "1b", 0, 0, 0.5], ["Pt", "6i", 0.5, 0, 0.3049], ["Au", "2c", "1/3", "2/3", 0], ["B", "2d", "1/3", "2/3", 0.5]], "relaxed_in": "r²SCAN", "starting_structure": "a calculated one, made by putting other elements into a structure from the Materials Project or the Crystallography Open Database and relaxing it with the learned potential PET-OMat"}, "ground_state": {"method": "r²SCAN", "program": "dft", "energy_above_hull_meV_per_atom": 0, "magnetic_order": "none"}, "notes_on_the_results": {"notes": ["By Löwdin's projections in the DFT code, Au's d orbitals hold 9.63 electrons, and dxy + dx²−y² − (dxz + dyz)/2 − dz² is +0.03, with z along the axis of Vzz. These counts move charge from anions to cations, so they compare only between sites with like neighbours, and to about 0.03 electron. A positive imbalance makes Vzz more positive, but uneven p orbitals, which aren't counted, often outweigh it.", "The gradient at Pt is what is left of large parts that cancel.", "The gradient at Au is less sure than the known error says. Those of linear gold(I) were 11 to 38% too small, and those of square-planar gold(III) up to 1.9 mm/s off, most of all where the measured one is near zero.", "At La1, La2, Pt and B, a coarser mesh of k-points may change the gradient by up to a quarter, or by 0.04 × 10²¹ V/m² where it is small.", "Where the asymmetry is near 1, Vzz's sign and axis say little."]}, "run_times": {"this_property": ["r²SCAN single point with electric field gradients (12 atoms, 1,296 k-points): 24 s on 4 vCPUs (AMD EPYC).", "r²SCAN single point with electric field gradients on a coarser k-mesh as a check (12 atoms, 567 k-points): 39 s on 4 vCPUs (Intel Xeon).", "r²SCAN single point (12 atoms, 567 k-points): 28 s on 4 vCPUs (AMD EPYC).", "Together these used 6.1 vCPU-minutes."]}}